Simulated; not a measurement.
{"title": "A matched pair for the selective deposition of HfO₂: HfCl₄, with IiPr as the inhibitor, on Cu(111) and on SiO₂", "precursor": "HfCl₄ [hafnium tetrachloride]", "inhibitor": "IiPr [1,3-diisopropylimidazol-2-ylidene]", "series": ["Selective deposition: HfCl₄ [hafnium tetrachloride], after each inhibitor, on two surfaces. The first is bare Cu(111), and the second is amorphous SiO₂ with 4.1 OH per nm²"], "method": "Plane-wave PAW DFT, on periodic slabs. Learned potentials quenched any glass and proposed the poses and paths, and r²SCAN+rVV10 refined the lowest, so it gives the structures, bond lengths and charges. The other functionals' energies are single points on those structures, with hybrids only where the slab has a gap. A lower pose or path may exist, and only a few sorts of first reaction were searched. On a layer those were up to three sorts at what is left of the surface, and one attack on the inhibitor.", "known_errors": "Such calculations failed our test of whether they predict a measured selectivity. A kinetic rule, which we fixed beforehand, turned their energies into a call of growth on one surface, on the other, or with no selectivity. It was right for 22 of 50 published cases (44%), where always saying “no selectivity” is right for 25. Of the 25 selective cases it got 6 and had 3 backwards, and it called 9 of the other 25 selective. Where all the functionals agreed it was right for 19 of 38. On 24 further cases it got 11, as does that same guess. This tests the slabs, the energies and that rule together, and says nothing of any one energy's accuracy. The simpler comparisons of rates that are given here weren't tested themselves, and neither they nor the methods' agreement should be read as a forecast of whether or where a film grows. Each surface is one small, ideal patch, which is taken to stay as it is. A rate is that of the most reactive site that was found, however scarce, so a face with few such sites can seem as reactive as one with many. Steps, grain boundaries, dirt, later reactions, the precursor's decomposition in the gas and the growth of nuclei are left out, so a ratio of first steps' rates isn't a film's selectivity. This method's transition states missed our check against measurements: r²SCAN+rVV10 put 18 of 19, mostly of small molecules on silicon and metals, lower against the gas than experiments do, and was off by 0.38 eV on average (76% of their mean size, or 3.7 decades in a rate at 250 °C), and rev-vdW-DF2 by 0.30 eV (59%). A second check judged r²SCAN+rVV10's mean errors by pass marks that we fixed beforehand. Its measurements are mostly of small molecules, and its desorptions mostly of weakly bound ones, near 200 K. The 55 free-energy barriers to desorption from metals were 22% off, mostly too high, which passes, but is no better than guessing one value for all (rev-vdW-DF2 was 30% off, mostly too low, and misses). Without Au and Ag r²SCAN+rVV10's error is 32%, which would miss. The 31 on bare oxides and graphite were 18% off, which passes (rev-vdW-DF2 was 29% off, and misses). The 20 prefactors of desorption were 1.5 decades off, mostly too high, which only just passes, but is no better than guessing one value for all. The 16 free-energy barriers to a first reaction on metals were 26% off, mostly too low, which misses (rev-vdW-DF2 was 26% off, mostly too low, and misses). The 14 free-energy barriers to a layer's decomposition on metals were 51% off, mostly too high, which misses, and is no better than guessing one value for all (rev-vdW-DF2 was 50% off, and misses). The worst was four times too high, in a perfect layer that left its fragments no free site, and 3 more layers gave no value. The 10 chances that a precursor reacts at a collision were 4.2 decades off, too high in 8, which misses, and is no better than guessing one value for all (rev-vdW-DF2 was 4.0 decades off, too high in 8, and misses). About half of those references are our estimates from the dose that saturates a face, whereas the calculation is for its best site. The 12 chances that H₂ or CH₄ reacts at a collision with a metal were 1.6 decades off, too high in 12, which passes (rev-vdW-DF2 was 1.0 decades off, too high in 10, and passes). The 43 full layers' densities were 27% off, which misses. On metals the outcome was right for 42 of 43 molecules that react on heating, and 18 of 27 that leave whole, which misses. Another 5 of its slowest cases hadn't ended. No rate was checked for a precursor of Mo, Ru or Hf, on a native oxide, or for any precursor on a layer. The SiO₂ slab isn't in its lowest form. The values here count from the slab as it was prepared, unless they say otherwise.", "definitions": "Energies are electronic ones, in eV, with no zero-point term. A binding energy, a top and a reaction energy count from the surface and the molecule apart, and are negative where they lie lower. A reaction's top is its highest saddle, or what stands in for one, and its products may lie higher still. Its barrier is that top above the whole molecule's bound state, as it's given. No barrier was searched between that state and the gas or a path's start, so the desorption barrier is taken as the binding's size. A reaction's values are those of the site where its path was followed, and its product may lie lower at another. A table of the fastest reaction's rates takes each method's own fastest at each temperature. But on a layer each reaction's way in from the gas was followed too, and gives the top where it's the harder step. A star marks what is bound to the surface, and ·H a molecule or ligand that has taken up a hydrogen.", "rates": {"about": "Rates are by transition-state theory, from each named method's energies on r²SCAN+rVV10's structures, with a value for each temperature. The spread is the range of the methods' logarithms. rev-vdW-DF2 and optB88-vdW are close kin, so their agreement shows little. Gases are ideal, with their translation, rigid rotation, symmetry number and spin. Calculated vibrations are r²SCAN+rVV10's harmonic ones, of the whole molecule and of the surface's light atoms that it engages. A small imaginary one counts as real, and any under 50 cm⁻¹ is raised to that. Vibrations from the clean face are r²SCAN+rVV10's harmonic ones for the same sort of state without the inhibitor, so they leave out any entropy that crowding takes. Estimated vibrations come from a rule of ours, which turns a gas's rigid motions into soft vibrations and is fitted to calculated ones, so their prefactors are only typical ones. On 919 calculated states, most of them outside that fit, it misses the free energy's thermal part by 12% on average (about 13-fold in a rate at 280 °C), and by far more with bulky ligands, so it's shifted to match a like calculated state where there is one. Every site is taken to cover 0.2 nm², to match the calculated one, to ignore its neighbours and to trap each molecule that strikes it while it's empty. Desorption follows from that by detailed balance. “At once” marks a constant over kT/h, about 10¹³ s⁻¹, where this theory fails and no spread is given. A reaction's rate is how fast an unreacted site is converted for good, if that were its only reaction. A product can fall back until its by-product leaves, or until a further step uses it up, which is assumed to take a second. Only the time that a site spends unreacted is counted, so a rate can exceed that step's. A reaction with no barrier, whose product lies below the bound molecule, is taken straight from the gas, with no wait as that molecule, so its rate is an upper limit. An H atom that splits off an arriving molecule on a metal is assumed not to return. The rate includes the wait for a molecule, so it can't exceed the collisions, and methods that all reach that limit may still differ on the barrier. Tunnelling, other conformers and a weakly bound molecule's free gliding are left out, so the spread isn't the whole error. These are single steps on an ideal face, and not rates of growth.", "celsius": [150, 250, 350], "pressures_Pa": {"precursor": 10, "inhibitor": 100}}, "surfaces": {"Cu(111)": {"is": "bare Cu(111)", "work_function_eV": {"r²SCAN+rVV10": 4.93}}, "SiO₂": {"is": "amorphous SiO₂ with 4.1 OH per nm²", "note": "This is one patch of 1.5 nm² of one glass, whose sites differ from each other and from other patches'. It has strained small rings, and hollows about 5 Å deep.", "slab's_band_edges_from_the_vacuum_eV": {"r²SCAN+rVV10": {"highest_filled": -8.15, "lowest_empty": -1.93}, "HSE06-D3(BJ)": {"highest_filled": -9.09, "lowest_empty": -1.75}}}}, "precursor_on_the_clean_surfaces": {"Cu(111)": {"cell": "0.88 nm², 64 atoms before the gas, 4×4 k-points and 510 eV", "whole_molecule": {"held_by": "4 bonds between its Hf and the face's Cu and 3 bonds between its Cl and the face's Cu", "shortest_distances_Å": {"its Hf to the face's Cu": 2.51, "its Cl to the face's Cu": 2.43}, "its_most_stretched_bond": "Hf–Cl, by 8%", "bader_charge_of_the_bound_molecule_e": -0.3, "binding_energy_eV": {"r²SCAN+rVV10": -1.24, "rev-vdW-DF2": -0.72, "optB88-vdW": -0.78, "spread": "0.52 eV (42%)"}, "vibrations": "calculated", "desorption": {"log10_prefactor_per_second_at_250_C": 16.5, "log10_rate_constant_per_second": {"r²SCAN+rVV10": [3.0, 5.6, 7.4], "rev-vdW-DF2": [9.2, 10.6, 11.6], "optB88-vdW": [8.5, 10.1, 11.1], "spread": [6.2, 5.0, 4.2]}}}, "fastest_reaction_by_r²SCAN+rVV10_at_250_C": {"equation": "HfCl₄ → HfCl₃* + Cl*", "doubts": ["Some of these results are doubtful; see the notes after them."], "sort": "scission of its Hf–Cl bond", "lengths_at_its_top_Å": {"Hf–Cl, parting": 2.95}, "bader_charge_of_the_gas's_atoms_at_its_end_e": -0.21, "reaction_energy_eV": {"r²SCAN+rVV10": -1.19, "rev-vdW-DF2": -0.71, "optB88-vdW": -0.77, "spread": "0.48 eV (40%)"}, "vibrations": "calculated", "log10_prefactor_per_second_at_250_C": 12.8, "notes_on_the_results": {"doubts": ["By r²SCAN+rVV10 at 250 °C its product mostly falls back, so its rate rests on the assumed further step, and would be higher if that is quicker, as when its parts move apart on the metal or one of them desorbs."]}}}, "SiO₂": {"whole_molecule": {"held_by": "2 bonds between its Hf and the face's O and 2 hydrogen bonds between its Cl and the face's H", "shortest_distances_Å": {"its Hf to the face's O": 2.32, "its Cl to the face's H": 2.36}, "its_most_stretched_bond": "Hf–Cl, by 6%", "bader_charge_of_the_bound_molecule_e": -0.04, "binding_energy_eV": {"r²SCAN+rVV10": -1.32, "rev-vdW-DF2": -1.03, "optB88-vdW": -1.28, "HSE06-D3(BJ)": -1.36, "ωB97M-V": -1.44, "spread": "0.41 eV (31%)"}, "vibrations": "calculated", "desorption": {"log10_prefactor_per_second_at_250_C": 17.4, "log10_rate_constant_per_second": {"r²SCAN+rVV10": [3.0, 5.7, 7.6], "rev-vdW-DF2": [6.4, 8.5, 9.9], "optB88-vdW": [3.5, 6.2, 8.0], "HSE06-D3(BJ)": [2.5, 5.4, 7.3], "ωB97M-V": [1.6, 4.6, 6.7], "spread": [4.8, 3.9, 3.2]}}}, "fastest_reaction_by_r²SCAN+rVV10_at_250_C": {"equation": "O–H* + HfCl₄ → O–HfCl₃* + HCl", "sort": "exchange of its Cl with the face's O–H", "lengths_at_its_top_Å": {"O–H, parting": 1.39, "H–Cl, forming": 1.43, "Hf–O, forming": 2.1}, "reaction_energy_with_the_by_product_in_the_gas_eV": {"r²SCAN+rVV10": -0.56, "rev-vdW-DF2": -0.43, "optB88-vdW": -0.59, "HSE06-D3(BJ)": -0.66, "ωB97M-V": -0.67, "spread": "0.24 eV (43%)"}, "desorption_barrier_of_the_by_product_eV": {"r²SCAN+rVV10": 0.5, "rev-vdW-DF2": 0.4, "optB88-vdW": 0.49, "HSE06-D3(BJ)": 0.43, "ωB97M-V": 0.49, "spread": "0.10 eV (20%)"}, "vibrations": "calculated", "log10_prefactor_per_second_at_250_C": 12.5}}}, "inhibitor_on_the_clean_surfaces": {"Cu(111)": {"cell": "1.48 nm², 108 atoms before the gas, 3×3 k-points and 510 eV", "whole_molecule": {"held_by": "1 bond between its C and the face's Cu", "shortest_distances_Å": {"its C to the face's Cu": 2.0}, "bader_charge_of_the_bound_molecule_e": 0.12, "binding_energy_eV": {"r²SCAN+rVV10": -2.29, "rev-vdW-DF2": -1.95, "optB88-vdW": -2.1, "spread": "0.34 eV (15%)"}, "vibrations": "calculated", "desorption": {"log10_prefactor_per_second_at_250_C": 17.9, "log10_rate_constant_per_second": {"r²SCAN+rVV10": [-8.6, -3.5, -0.1], "rev-vdW-DF2": [-4.5, -0.2, 2.7], "optB88-vdW": [-6.4, -1.7, 1.4], "spread": [4.1, 3.3, 2.8]}}}, "fastest_reaction_by_r²SCAN+rVV10_at_250_C": {"equation": "IiPr → C₉H₁₅N₂* + H*, by C–H scission", "doubts": ["Some of these results are doubtful; see the notes after them."], "sort": "scission of one of its C–H bonds", "lengths_at_its_top_Å": {"C–H, parting": 1.69}, "bader_charge_of_the_gas's_atoms_at_its_end_e": -0.52, "reaction_energy_eV": {"r²SCAN+rVV10": -1.72, "rev-vdW-DF2": -1.18, "optB88-vdW": -1.25, "spread": "0.54 eV (31%)"}, "vibrations": "calculated", "log10_prefactor_per_second_at_250_C": 12.5, "notes_on_the_results": {"doubts": ["By r²SCAN+rVV10 at 250 °C its H could return within a second, so its rate holds only if that H is carried off.", "Its reaction energy is that of a lower form of the product, to which no way was calculated."]}}}, "SiO₂": {"whole_molecule": {"held_by": "1 bond between its C and the face's Si", "shortest_distances_Å": {"its C to the face's Si": 1.94}, "bader_charge_of_the_bound_molecule_e": 0.11, "binding_energy_eV": {"r²SCAN+rVV10": -1.64, "rev-vdW-DF2": -1.61, "optB88-vdW": -1.89, "HSE06-D3(BJ)": -1.73, "ωB97M-V": -1.66, "spread": "0.28 eV (17%)"}, "vibrations": "calculated", "desorption": {"log10_prefactor_per_second_at_250_C": 18.3, "log10_rate_constant_per_second": {"r²SCAN+rVV10": [0.4, 3.9, 6.2], "rev-vdW-DF2": [0.9, 4.2, 6.5], "optB88-vdW": [-2.5, 1.5, 4.2], "HSE06-D3(BJ)": [-0.5, 3.1, 5.5], "ωB97M-V": [0.3, 3.8, 6.1], "spread": [3.4, 2.7, 2.3]}}}, "fastest_reaction_by_r²SCAN+rVV10_at_250_C": {"equation": "O–H* + IiPr → O* and (IiPr·H)*", "doubts": ["Some of these results are doubtful; see the notes after them."], "sort": "protonation of its carbene by the face's O–H", "bader_charge_of_the_gas's_atoms_at_its_end_e": 0.7, "reaction_energy_eV": {"r²SCAN+rVV10": -2.43, "rev-vdW-DF2": -2.38, "optB88-vdW": -2.75, "HSE06-D3(BJ)": -2.48, "ωB97M-V": -2.36, "spread": "0.39 eV (16%)"}, "vibrations": "calculated", "notes_on_the_results": {"doubts": ["No barrier was found on the path to its product, so its rate is an upper limit."]}}}}, "inhibitor_layers": {"Cu(111)": {"form": "a layer of whole IiPr molecules (IiPr → IiPr*)", "molecules_in_the_cell": 2, "molecules_per_nm2": 1.3, "height_Å": 5.4, "bonds_to_the_face": {"C–Cu": {"for_each_molecule": 1.0, "mean_Å": 2.01}}, "share_of_the_face_hidden_from_above": 0.72, "widest_opening_from_above_Å": 2.8, "widest_opening_with_one_missing_Å": 7.0, "energy_of_adding_the_first_eV": {"r²SCAN+rVV10": -2.29, "rev-vdW-DF2": -1.96, "optB88-vdW": -2.12, "spread": "0.33 eV (14%)"}}, "SiO₂": {"form": "a layer of C₉H₁₇N₂ from IiPr, in place of some of the face's H (IiPr + H* → C₉H₁₇N₂*)", "doubts": ["Some of these results are doubtful; see the notes after them."], "molecules_in_the_cell": 1, "molecules_per_nm2": 0.7, "height_Å": 3.5, "share_of_the_face_hidden_from_above": 0.36, "widest_opening_from_above_Å": 8.3, "face's_protons_left_in_the_cell": {"O–H": 5}, "energy_of_adding_the_first_eV": {"r²SCAN+rVV10": -2.48, "rev-vdW-DF2": -2.45, "optB88-vdW": -2.82, "HSE06-D3(BJ)": -2.54, "ωB97M-V": -2.44, "spread": "0.38 eV (15%)"}, "notes_on_the_results": {"doubts": ["The layer that we call full hides 36% of the face, not counting the face's own groups, and has an opening 8.3 Å wide. One more molecule can be added, and only our criterion on its energy stops the layer there."]}}}, "precursor_on_a_full_layer": {"Cu(111)": {"note": "These take the layer as given, though r²SCAN+rVV10 doesn't show it to stay at 350 °C.", "cell": "1.48 nm², with 162 atoms in the slab and its layer, 2×2 k-points and a cutoff of 510 eV", "doubts": ["Some of these results are doubtful; see the notes after them."], "not_searched": ["No attack on the inhibitor was searched, since none of the usual sorts suits it and this precursor."], "whole_molecule": {"held_by": "no bond or hydrogen bond, going by distances", "shortest_distances_Å": {"its Hf to an inhibitor's H": 3.17}, "height_of_its_Hf_above_the_undisturbed_layer's_highest_heavy_atom_Å": 0.9, "bader_charge_of_the_bound_molecule_e": -0.03, "binding_energy_eV": {"r²SCAN+rVV10": -0.55, "rev-vdW-DF2": -0.46, "optB88-vdW": -0.68, "spread": "0.22 eV (40%)"}, "vibrations": "estimated", "desorption": {"log10_prefactor_per_second_at_250_C": 16.5, "log10_rate_constant_per_second": {"r²SCAN+rVV10": [11.2, 12.3, 12.9], "rev-vdW-DF2": [12.3, "at once", "at once"], "optB88-vdW": [9.7, 11.0, 11.9], "spread": [2.6, null, null]}}}, "notes_on_the_results": {"doubts": ["The whole precursor also has a lower state between the inhibitors. In r²SCAN+rVV10 it lies at -0.97 eV from the gas, and a held structure on that way in at -0.29. The rates don't wait in it, and so may be too high where it's cool."]}}, "SiO₂": {"note": "These take the layer as given, though r²SCAN+rVV10 doesn't show it to stay at 350 °C.", "doubts": ["Some of these results are doubtful; see the notes after them."], "not_searched": ["No attack on the inhibitor was searched, since none of the usual sorts suits it and this precursor."], "whole_molecule": {"held_by": "bonding of its Hf to the face's O and hydrogen bonding of its Cl to the face's H", "shortest_distances_Å": {"its Cl to the face's H": 1.97, "its Hf to the face's O": 1.99}, "height_of_its_Hf_above_the_undisturbed_layer's_highest_heavy_atom_Å": -0.8, "bader_charge_of_the_bound_molecule_e": -0.14, "binding_energy_eV": {"r²SCAN+rVV10": -2.53, "rev-vdW-DF2": -2.12, "optB88-vdW": -2.37, "HSE06-D3(BJ)": -2.53, "ωB97M-V": -2.69, "spread": "0.57 eV (23%)"}, "vibrations": "estimated", "desorption": {"log10_prefactor_per_second_at_250_C": 18.0, "log10_rate_constant_per_second": {"r²SCAN+rVV10": [-12.2, -6.4, -2.5], "rev-vdW-DF2": [-7.3, -2.5, 0.8], "optB88-vdW": [-10.3, -4.9, -1.2], "HSE06-D3(BJ)": [-12.2, -6.4, -2.5], "ωB97M-V": [-14.1, -8.0, -3.8], "spread": [6.8, 5.5, 4.6]}}}, "fastest_reaction_by_r²SCAN+rVV10_at_250_C": {"equation": "O–H* + HfCl₄ → O–HfCl₃* + HCl", "sort": "exchange of its Cl with the face's O–H", "lengths_at_its_top_Å": {"O–H, parting": 1.54, "H–Cl, forming": 1.38, "Hf–O, forming": 2.07}, "reaction_energy_with_the_by_product_in_the_gas_eV": {"r²SCAN+rVV10": -1.82, "rev-vdW-DF2": -1.57, "optB88-vdW": -1.78, "HSE06-D3(BJ)": -1.91, "ωB97M-V": -2.01, "spread": "0.44 eV (24%)"}, "desorption_barrier_of_the_by_product_eV": {"r²SCAN+rVV10": 0.38, "rev-vdW-DF2": 0.35, "optB88-vdW": 0.41, "HSE06-D3(BJ)": 0.4, "ωB97M-V": 0.33, "spread": "0.08 eV (21%)"}, "vibrations": "from the clean face and estimated", "log10_prefactor_per_second_at_250_C": 13.1}, "notes_on_the_results": {"doubts": ["A proton of the surface has already moved in the bound state, from which no path was searched, so a barrier from it is an upper limit, and a rate that waits on it a lower one.", "Other bonds changed too, or an inhibitor was pushed up, and the energies include that."]}}}, "precursor_on_a_layer_with_one_molecule_missing": {"Cu(111)": {"note": "These take the layer as given, though r²SCAN+rVV10 doesn't show it to stay at 350 °C.", "cell": "1.48 nm², with 135 atoms in the slab and its layer, 2×2 k-points and a cutoff of 510 eV", "not_searched": ["No further reaction was searched, since in the learned potential the precursor reacts freely with the face itself."], "whole_molecule": {"held_by": "bonding of its Hf to the face's Cu and bonding of its Cl to the face's Cu", "shortest_distances_Å": {"its Cl to the face's Cu": 2.4, "its Hf to the face's Cu": 2.72}, "height_of_its_Hf_above_the_undisturbed_layer's_highest_heavy_atom_Å": -2.2, "bader_charge_of_the_bound_molecule_e": -0.35, "binding_energy_eV": {"r²SCAN+rVV10": -1.58, "rev-vdW-DF2": -1.11, "optB88-vdW": -1.25, "spread": "0.47 eV (30%)"}, "vibrations": "estimated", "desorption": {"log10_prefactor_per_second_at_250_C": 16.8, "log10_rate_constant_per_second": {"r²SCAN+rVV10": [-1.2, 2.2, 4.6], "rev-vdW-DF2": [4.4, 6.8, 8.4], "optB88-vdW": [2.7, 5.4, 7.2], "spread": [5.6, 4.6, 3.8]}}}, "fastest_reaction_by_r²SCAN+rVV10_at_250_C": {"equation": "HfCl₄ → HfCl₃* + Cl*", "doubts": ["Some of these results are doubtful; see the notes after them."], "sort": "scission of its Hf–Cl bond", "lengths_at_its_top_Å": {"Hf–Cl, parting": 3.07}, "reaction_energy_eV": {"r²SCAN+rVV10": -1.49, "rev-vdW-DF2": -1.0, "optB88-vdW": -1.13, "spread": "0.49 eV (33%)"}, "vibrations": "from the clean face and estimated", "log10_prefactor_per_second_at_250_C": 13.1, "notes_on_the_results": {"doubts": ["By r²SCAN+rVV10 at 250 °C its product mostly falls back, so its rate rests on the assumed further step, and would be higher if that is quicker, as when its parts move apart on the metal or one of them desorbs."]}}}, "SiO₂": "The cell holds one molecule, so this is the clean surface."}, "comparison": {"about": "These are calculated steps on ideal slabs, and no forecast of whether or where a film grows, even where the methods agree. A rule that we built on such steps called 22 of 50 published cases of selective deposition rightly (44%), where always saying “no selectivity” gets 25. What follows comes from the same states as the rates above. The precursor's uptake is how often an empty site gains it for at least a second. Where the bound molecule stays that long, every collision is assumed to count, less any that a calculated saddle before that state turns back. Otherwise it's the collisions times the chance of its likeliest reaction that leaves its central atom there. It has a range where a product can fall back or carry that atom off, or where the whole molecule, if it ignored its neighbours, would fill most sites but leaves within a second, as the further step that uses that state up takes a second or no time. Where r²SCAN+rVV10 has a by-product leave within that second, its calculated exit is the further step, and gives no range. By our own criterion the inhibitor stays where a lone molecule takes the layer's form within 100 s at 100 Pa, and then can't return to the gas within a second. A form that loses an H to a metal, or an acidic one to a bare metallic nitride's N or a metal's adsorbed O (whose hop to the metal is assumed), stays instead unless it's over 0.2 eV uphill in free energy, with that H adsorbed or gone as H₂ at 0.1 Pa, and always where we lack the H's energy. The layer is then taken to be complete, unless heat removes one of its molecules, or takes one over the top of a scission on a metal (other than a β hydrogen's), within a second, which may only thin it, and the precursor then has no rate. Nor has it where a form that wouldn't last crosses such a top, or loses one of two fragments other than H, sooner than it returns to the gas. Otherwise, where no form stays the surface is taken to be clean, though a few molecules may still break there, and where only another form does, whose layer wasn't calculated, the precursor has no rate. A layer is full by our own cut-off on what a further molecule gains, and a missing molecule's site is as it was before the inhibitor came. Further bonds, cross-links and reactions of a molecule's leftover ligands are left out, and only a few sorts of loss were searched. A form that has given off a by-product is assumed not to return, though on a hydroxylated oxide it might, by taking a neighbouring OH's proton.", "the_inhibitor's_fate": {"Cu(111)": {"r²SCAN+rVV10": ["stays", "stays", "is thinned by heat"], "rev-vdW-DF2": ["stays", "is thinned by heat", "stays in another form"], "optB88-vdW": ["stays", "stays", "stays in another form"]}, "SiO₂": {"note": "These leave out its decomposition, which has no calculated rate.", "r²SCAN+rVV10": ["stays", "stays", "doesn't stay"], "rev-vdW-DF2": ["stays", "stays", "doesn't stay"], "optB88-vdW": ["stays", "stays", "stays"], "HSE06-D3(BJ)": ["stays", "stays", "has no known fate (its layer's energies and a lone molecule's disagree)"], "ωB97M-V": ["stays", "stays", "doesn't stay"]}}, "log10_of_the_precursor's_uptake_on_Cu(111)_over_that_on_SiO₂": {"without the inhibitor": {"r²SCAN+rVV10": ["-3.0 to 0.0", "-5.5 to 0.0", "-7.1 to 0.0"], "rev-vdW-DF2": ["-8.7 to 0.1", "-9.8 to 0.4", "-10.1 to 0.9"], "optB88-vdW": ["-8.1 to 0.0", "-9.6 to 0.0", "-10.5 to 0.0"], "spread": [5.7, 4.3, 3.4]}}, "at_250_C": {"the inhibitor": "By r²SCAN+rVV10, on Cu(111) the inhibitor stays, and on SiO₂ it stays. On Cu(111) the full layer's last molecule desorbs in about 10^2 s. On Cu(111) a lone molecule also reacts with the face, which this layer of whole molecules leaves out. On Cu(111) no rate is given for the layer's loss by H₂O. On SiO₂ one more molecule would still lower the free energy, by about 0.2 eV, so a real layer may be denser, and may block better. On SiO₂ the layer that we call full hides only 36% of the face, not counting any groups of the face's own. On SiO₂ no rate is given for the layer's loss by heat or H₂O. By rev-vdW-DF2, on Cu(111) it is thinned by heat.", "without the inhibitor": "By r²SCAN+rVV10, on Cu(111) the precursor is taken up by reacting (HfCl₄ → HfCl₃* + Cl*), at about 10^-1 s⁻¹, or at about 10^4 s⁻¹ if that product, which can fall back, is used up at once. On SiO₂ the precursor is taken up by reacting (O–H* + HfCl₄ → O–HfCl₃* + HCl), at about 10^4 s⁻¹. Its calculated uptake is left undecided between the two by all 3 methods."}}, "run_times": {"about": "Measured hours of all the calculations that this pair draws on, most of which other records share. A card is a GPU.", "programs": ["dft", "dft", "PET-MAD-S 1.6.0", "simple-dftd3 1.7"], "r²SCAN+rVV10": {"core_hours": 957.46}, "rev-vdW-DF2": {"core_hours": 122.36}, "optB88-vdW": {"core_hours": 117.83}, "HSE06-D3(BJ)": {"core_hours": 14.57, "card_hours": 0.03}, "ωB97M-V": {"core_hours": 36.54, "card_hours": 0.07}, "searches, and other runs": {"core_hours": 264.43, "card_hours": 0.13}}}